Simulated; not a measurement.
{"formula": "Zr2V3Ru", "space_group": "P6_3/mmc", "property": "electric field gradients and quadrupole couplings", "method": {"name": "r²SCAN", "program": "dft", "known_error": "In our tests on 74 crystals, none a known magnet or with a U, 83 quadrupole couplings lay typically 10% from the measured ones, but small ones can be far off, and in four salts with nearly degenerate d orbitals Fe's Mössbauer splittings were mostly 1.6 to 3 times too large."}, "notes": ["The gradients are for atoms at rest. Vzz is the tensor's principal value of largest size. A coupling is the size of eQVzz/h, for the isotope's tabulated quadrupole moment Q (Stone, IAEA, INDC(NDS)-0833, 2021).", "The gradients are those of the magnetic state, whose order, uneven filling of the orbitals or slight distortion can give a site a gradient or an asymmetry that the structure's symmetry forbids. Where it makes a site's atoms differ, the largest is given. An NQR line leaves out the hyperfine field of that order, which would split it.", "The remaining notes are on the crystal's structure and ground state.", "A real form can lie above another if it is made at high pressure or temperature. DFT can also misrank two forms, as r²SCAN puts rutile above anatase, and hcp Co above bcc."], "caution": "Some of these results are doubtful; see the notes after them.", "values": {"sites": {"Zr": {"Vzz_1e21_V_per_m2": 1.2, "asymmetry": 0.01, "isotope": "91Zr", "quadrupole_coupling_size_MHz": 5.1, "highest_NQR_line_MHz": 1.53}, "V": {"Vzz_1e21_V_per_m2": -1.76, "asymmetry": 0.91, "Vzz_axis": "at right angles to c", "isotope": "51V", "quadrupole_coupling_size_MHz": 2.21, "highest_NQR_line_MHz": 0.431}, "Ru": {"Vzz_1e21_V_per_m2": 9.79, "asymmetry": 0.01, "isotope": "101Ru", "quadrupole_coupling_size_MHz": 109, "highest_NQR_line_MHz": 32.7}}}, "structure": {"cell": {"a": 5.286, "c": 8.177}, "sites": [["Zr", "4f", "1/3", "2/3", 0.0597], ["V", "6h", 0.8314, 0.6628, 0.25], ["Ru", "2a", 0, 0, 0]], "relaxed_in": "r²SCAN", "starting_structure": "a calculated one from the Materials Project"}, "ground_state": {"method": "r²SCAN", "program": "dft", "energy_above_hull_meV_per_atom": 11, "magnetic_order": "antiferromagnetic", "kind_of_order_is_decided_in_this_method": false}, "notes_on_the_results": {"notes": ["By Löwdin's projections, V's d orbitals hold 3.93 electrons, and dxy + dx²−y² − (dxz + dyz)/2 − dz² is −0.11, with z along the axis of Vzz. These counts move charge from anions to cations, so they compare only between sites with like neighbours, and to about 0.03 electron. A positive imbalance makes Vzz more positive, but uneven p orbitals, which aren't counted, often outweigh it.", "At Zr and Ru, a coarser mesh of k-points may change the gradient by up to a quarter, or by 0.04 × 10²¹ V/m² where it is small.", "Where the asymmetry is near 1, Vzz's sign and axis say little.", "The remaining notes are on the crystal's structure and ground state.", "The crystal lies 11 meV per atom above another structure of this formula, one built by analogy with a form of Zr₂V₃Fe, in space group R-3m.", "The magnetic order is undecided, since the lowest states are too close to rank with confidence. DFT often gives a metal weak moments that the real one lacks, so this one's may not be real."]}, "run_times": {"this_property": ["r²SCAN single point with electric field gradients, 2 runs (12 atoms, spin-polarised): 92 s (500 k-points) and 2.5 min (1,008 k-points) on 16 vCPUs (AMD EPYC).", "r²SCAN single point (12 atoms, 600 k-points, spin-polarised): 2.0 min on 16 vCPUs (AMD EPYC).", "Together these used 97 vCPU-minutes."]}}